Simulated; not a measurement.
{"formula": "Nb9O21(PO4)", "space_group": "C2", "property": "refractive index and optical absorption", "method": {"name": "r²SCAN by independent particles, moved to HSE06's gap, without excitons, local fields, phonons or spin–orbit coupling", "program": "dft", "known_error": "In our tests on 54 crystals with direct gaps over 1.2 eV, it missed the refractive index measured below the gap by 3% on average, while Abbe numbers were about a quarter too high, and absorption near the edge was often only half the measured."}, "notes": ["The onsets share the error of HSE06's gap. In our tests on 25 oxides of early transition metals to which it gave 2 to 4 eV, HSE06 missed the measured gap, mostly an edge of absorption, by 0.4 eV on average, and was usually too wide.", "Coordinates of k are in the reciprocal axes of the conventional cell.", "The remaining notes are on the crystal's structure and ground state.", "The gap in r²SCAN is typically 20 to 30% too narrow, by our tests."], "values": {"refractive_index_at_long_wavelengths": 2.15, "electronic_permittivity": 4.61, "refractive_index_at_589_nm": 2.22, "refractive_index_at_589_nm_by_polarisation": {"along b": 2.2, "at 6° from a": 2.23, "nearly perpendicular to the ab plane": 2.23}, "birefringence_at_long_wavelengths": 0.033, "birefringence_at_589_nm": 0.035, "abbe_number": 22, "onset_of_direct_absorption_at_1_per_μm_eV": 4.28, "onset_above_band_gap_eV": 0.57, "onset_of_direct_absorption_at_10_per_μm_eV": 4.64, "direct_absorption_at_589_nm_per_μm": 0, "efficiency_of_an_ideal_solar_cell_0.5_μm_thick_by_direct_absorption_percent": 0.0}, "structure": {"cell": {"a": 22.137, "b": 3.833, "c": 15.653, "beta": 135}, "sites": [["Nb", "2a", 0, 0, 0], ["Nb", "4c", 0.1091, 0.9504, 0.891], ["Nb", "4c", 0.1134, 0.9526, 0.4427], ["Nb", "4c", 0.1707, 0.4612, 0.7841], ["Nb", "4c", 0.2182, 0.9632, 0.3273], ["P", "2b", 0, 0.207, 0.5], ["O", "2a", 0, 0.4699, 0], ["O", "4c", 0.0108, 0.9468, 0.2911], ["O", "4c", 0.0505, 0.4257, 0.6156], ["O", "4c", 0.0529, 0.9592, 0.9369], ["O", "4c", 0.065, 0.9882, 0.5145], ["O", "4c", 0.1126, 0.4483, 0.8609], ["O", "4c", 0.116, 0.9632, 0.1689], ["O", "4c", 0.1447, 0.4664, 0.4894], ["O", "4c", 0.1554, 0.9476, 0.8001], ["O", "4c", 0.1755, 0.9743, 0.3957], ["O", "4c", 0.2196, 0.4667, 0.7304], ["O", "4c", 0.2201, 0.9391, 0.0447], ["O", "4c", 0.2482, 0.9657, 0.6356]], "relaxed_in": "r²SCAN", "starting_structure": "a calculated one from the Materials Project"}, "ground_state": {"method": "r²SCAN", "program": "dft", "energy_above_hull_meV_per_atom": 0, "magnetic_order": "none"}, "notes_on_the_results": {"notes": ["Every transition is moved up by 1.01 eV, which makes the least direct gap 3.89 eV, as in HSE06. The band gap in HSE06 is 3.71 eV, and without phonons nothing is absorbed between the two.", "The transition across r²SCAN's least direct gap, at a point near k = (1, 0.42, 0), is weak: its Kane energy 2|p|²/m is 0.04 eV, as a mean over polarisations. That is summed over the 2 transitions within about 0.03 eV of the lowest. The first transition at that point whose mean Kane energy is 1 eV or more lies 1.50 eV higher.", "Direct absorption that is under 1 per μm, but can still matter in a thick piece, begins at the least direct gap of 3.89 eV.", "Some polarisation reaches 1 per μm at 4.24 eV, and at 4.34 eV all of them do, a spread of 0.10 eV. The first polarisation lies nearly perpendicular to the ab plane and the last along b, 90° apart.", "Up to 11 eV, the mean ε₂, smoothed by 0.1 eV, has peaks of 7.0 at 5.7 eV, 8.1 at 6.3 eV and 4.9 at 9.9 eV."]}, "run_times": {"this_property": ["HSE06 single point with band energies (35 atoms, 24 k-points, bands at 5 k-points): 49 s on 32 vCPUs (AMD EPYC).", "r²SCAN single point with independent-particle optics (35 atoms, 48 k-points, 283 bands, k·p interpolation between the k-points): 76 s on 16 vCPUs (AMD EPYC).", "r²SCAN single point with independent-particle optics (35 atoms, 48 k-points, 1 k-point for the optics, 99 empty bands): 46 s on 16 vCPUs (AMD EPYC).", "Together these used 59 vCPU-minutes."]}}